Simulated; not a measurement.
{"formula": "ScPdSn2", "space_group": "I4/mmm", "property": "Mössbauer parameters", "of": {"nucleus": "119Sn"}, "method": {"name": "r²SCAN", "program": "dft", "known_error": "In our tests its isomer shifts missed 27 measured ones by 0.12 mm/s on average, and its splittings were typically a quarter off, and too large for tin(II)."}, "notes": ["The parameters are for atoms at rest. Velocities are for the γ ray of 23.87 keV. The splitting has the sign of eQVzz, for the excited level's tabulated quadrupole moment Q of −132 mb (Stone, IAEA, INDC(NDS)-0833, 2021). A site's number counts its element's sites in the structure's order.", "The isomer shift is against CaSnO₃ or SnO₂, from the density at the nucleus by a straight line that is fitted to the measured shifts of 27 sites. How well it ranks similar crystals hasn't been tested.", "Spin–orbit coupling is left out, which can move the gradients at and beside Sn. In our tests it moved some heavy elements' by next to nothing, and Bi's in Bi₂Se₃ by over half.", "The remaining notes are on the crystal's structure and ground state.", "r²SCAN puts grey tin, the reference for Sn, about 0.1 eV per atom too far below white tin, the metal (against the real difference in Mehl et al., arXiv:2010.07168). So a metal's formation energy can be about 0.1 eV too high for each Sn atom, as our fit to measured intermetallics also finds, with a wide scatter. That changes its energy above the hull only where elemental Sn is a competing phase."], "structure": {"cell": {"a": 4.506, "c": 16.38}, "sites": [["Sc", "4e", 0, 0, 0.1299], ["Pd", "4d", 0, 0.5, 0.25], ["Sn", "4c", 0, 0.5, 0], ["Sn", "4e", 0, 0, 0.3448]], "relaxed_in": "r²SCAN", "starting_structure": "a calculated one from the Alexandria database"}, "values": {"sites": {"Sn1": {"isomer_shift_mm_per_s": 2.42, "quadrupole_splitting_mm_per_s": -1.6, "Vzz_1e21_V_per_m2": 19.2, "asymmetry": 0.14, "Vzz_axis": "at right angles to c"}, "Sn2": {"isomer_shift_mm_per_s": 1.84, "quadrupole_splitting_mm_per_s": -1.1, "Vzz_1e21_V_per_m2": 13.2, "asymmetry": 0, "Vzz_axis": "along c"}}, "mean_isomer_shift_mm_per_s": 2.13}, "ground_state": {"method": "r²SCAN", "program": "dft", "energy_above_hull_meV_per_atom": 91, "magnetic_order": "none"}, "notes_on_the_results": {"notes": ["By Löwdin's projections, Sn1's valence shell holds 1.55 s and 2.66 p electrons, of which the p orbital along the axis of Vzz holds 0.73 electrons, and the two across it 0.97 each on average; Sn2's valence shell holds 1.44 s and 2.89 p electrons, of which the p orbital along the axis of Vzz holds 0.84 electrons, and the two across it 1.03 each on average. These counts move charge from anions to cations, so they compare only between sites with like neighbours, and to about 0.03 electron. In our tests such counts followed large changes of a gradient, but not always those of about 10%. In a few test crystals an s electron was worth about +3.6 mm/s of shift, and a p electron −0.4."]}, "run_times": {"this_property": ["r²SCAN single point with electric field gradients (8 atoms, 2,700 k-points): 7 s on 16 vCPUs (AMD EPYC).", "r²SCAN single point with electric field gradients (8 atoms, 1,125 k-points): 22 s on 4 vCPUs (AMD EPYC).", "r²SCAN single point (8 atoms, 512 k-points): 22 s on 4 vCPUs (AMD EPYC).", "Together these used 4.8 vCPU-minutes."]}}